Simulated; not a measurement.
{"formula": "Zr2MnSi2", "space_group": "C2/m", "property": "magnetic moments under pressure", "method": {"name": "r²SCAN, from cells of slightly less and more volume with the shape and atoms relaxed, at 0 K", "program": "dft", "known_error": "In our tests of r²SCAN on three strongly magnetic metals, the net moment's fall with pressure was within 12% of the measured one in two of them, but three times too small in YFe₂, and in 29 crystals whose d ln m/d ln V was 1 or more, another meta-GGA found no magnetic order in half, and typically differed by a factor of two in the rest."}, "notes": ["The remaining notes are on the crystal's structure and ground state.", "r²SCAN can give a metal moments that are too large, or that the real one lacks, and can choose the wrong order."], "structure": {"cell": {"a": 10.364, "b": 3.857, "c": 9.598, "beta": 118.75}, "sites": [["Zr", "4i", 0.0073, 0, 0.177], ["Zr", "4i", 0.1925, 0, 0.6063], ["Mn", "4i", 0.2791, 0, 0.1278], ["Si", "4i", 0.3683, 0, 0.9331], ["Si", "4i", 0.4827, 0, 0.6158]], "relaxed_in": "r²SCAN", "starting_structure": "a guess, made by putting other elements into another crystal's structure, and relaxing or resizing it with learned potentials"}, "values": {"log_moment_slope_with_log_volume": 1.49, "hydrostatic_bulk_modulus_GPa": 133}, "ground_state": {"method": "r²SCAN", "program": "dft", "energy_above_hull_meV_per_atom": 45, "magnetic_order": "antiferromagnetic"}, "notes_on_the_results": {"notes": ["With 2% less and more volume (steps of 0.02 in ln V), and the shape and atoms relaxed, in the same magnetic order, the pressure changes by +2.77 and −2.57 GPa, which is a bulk modulus of 133 GPa. Each 1% of volume changes a by 0.36%, b by 0.36% and c by 0.30%, and the angles too.", "The integral of the spin density's size, which is 0.76 μB per atom, changes by −3.12% when squeezed and by +2.84% when stretched, so d ln m/d ln V is 1.49."]}, "run_times": {"this_property": ["r²SCAN relaxation in a fixed cell, 7 runs (20 atoms, 270 k-points, spin-polarised): from 44 s (2 steps) to 89 s (5 steps) on 16 vCPUs (AMD EPYC), summing to 6.8 min."]}}